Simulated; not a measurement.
{"formula": "TlGeVI6", "space_group": "P312", "property": "Bader charges", "method": {"name": "r²SCAN+U+rVV10 (U = 1 eV on V), with Bader's analysis of the density", "program": "our DFT code", "known_error": "In our tests on over 100 crystals, our DFT code's and VASP's mean charges of an element differed by 0.01 e in the median, and by about 0.3 e at most, in perchlorates, where our DFT code's match a calculation with all the electrons."}, "notes": ["A Bader charge is not an oxidation state: in a salt it's usually smaller, and in an alloy it also counts how the atoms share the space.", "Our own script averages the atoms' charges, and gives any maximum of the density on a bond between two like atoms of a non-metal or metalloid to those atoms.", "The values leave out spin–orbit coupling.", "The remaining notes are on the crystal's structure and ground state.", "In our tests on five chlorides and bromides, the gap in r²SCAN with a U was up to 1.5 eV too narrow.", "r²SCAN+U+rVV10 can choose the wrong magnetic order, or give one to a crystal that really has none."], "caution": "The crystal's structure or ground state is in some doubt; see the notes after the results.", "structure": {"cell": {"a": 7.356, "c": 7.347}, "sites": [["Tl", "1a", 0, 0, 0], ["Ge", "1d", "1/3", "2/3", 0.5], ["V", "1f", "2/3", "1/3", 0.5], ["I", "6l", 0.3699, 0.0074, 0.278]], "relaxed_in": "r²SCAN+U+rVV10 (U = 1 eV on V)", "starting_structure": "a calculated one from the Alexandria database"}, "values": {"mean_charges_e": {"Tl": 0.61, "Ge": 0.8, "V": 1.3, "I": -0.45}, "mean_basin_volumes_Å3": {"Tl": 32.2, "Ge": 17.4, "V": 12.7, "I": 46.4}}, "ground_state": {"method": "r²SCAN+U+rVV10", "program": "our DFT code", "energy_above_hull_meV_per_atom": 74, "magnetic_order": "antiferromagnetic"}, "notes_on_the_results": {"notes": ["The remaining notes are on the crystal's structure and ground state.", "The ground state's band edges weren't searched for again with spin–orbit coupling, so its gap with that may be too wide."]}, "run_times": {"this_property": ["Our DFT code, r²SCAN+U+rVV10 single point with Bader charges (18 atoms, 128 k-points, spin-polarised): 2.8 min on 16 vCPUs (Intel Xeon)."]}}